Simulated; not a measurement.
{"formula": "Ti3Nb", "space_group": "Pmmn", "property": "relaxed structure and formation energy", "method": {"name": "r²SCAN", "program": "dft", "known_error": "On alloys and other crystals with few anions or none in our tests, it missed measured formation enthalpies by 0.05 eV per atom and volumes by 1.5% on average. Its competing phases and elements may have used any of our builds. Put on one zero, their energies agreed within 0.13 meV per atom in nine of ten, but about one magnetic run in fifty ended in another state."}, "notes": ["A learned potential took the relaxation's first steps, and DFT finished it. No distortion of lower symmetry was looked for, except any that an order of spins or orbitals brings, so the crystal may be unstable against one.", "The hull is built from a list of measured and predicted phases of these elements, in the same method. Most of those were relaxed by a learned potential and then loosely by DFT, which in a few left the potential's cell as it was.", "In our tests the cohesive energies of 22 transition metals missed by 0.4 eV per atom on average, and a compound carries its elements' errors in proportion.", "The states at the Fermi level are averaged over about 0.1 eV.", "A label such as Ti1 counts that element's sites, in the structure's order.", "The formation energy is relative to ω-Ti (lower in r²SCAN than its usual form) and bcc Nb."], "values": {"formation_energy_eV_per_atom": 0.07, "energy_above_hull_meV_per_atom": 70, "cohesive_energy_eV_per_atom": 5.05, "band_gap_eV": 0.0, "states_at_fermi_level_per_eV_per_atom": 1.14, "unenhanced_sommerfeld_coefficient_mJ_per_K2_per_mol_of_atoms": 2.7, "density_g_per_cm3": 5.63, "volume_Å3_per_atom": 17.43, "magnetic_order": "none", "dimensions_of_bonding": 3, "is_polar": false, "nearest_neighbours_Å": {"Ti–Nb": 2.75, "Ti–Ti": 2.77}, "neighbours": {"Ti1": "4 Nb (2 at 2.75 and 2 at 2.81 Å) and 8 Ti (2 at 2.95, 4 at 2.98 and 2 at 3.00 Å) [anticuboctahedron]", "Ti2": "8 Ti at 2.77 to 3.00 Å and 4 Nb (1 at 2.92, 2 at 3.01 and 1 at 3.05 Å) [anticuboctahedron]", "Nb": "12 Ti at 2.75 to 3.05 Å [anticuboctahedron]"}, "shortest_distances_of_other_pairs_Å": {"Nb–Nb": 3.9}, "lowest_mixture_of_other_formulas": [{"formula": "Ti", "share_of_atoms": 0.75}, {"formula": "Nb", "share_of_atoms": 0.25}], "energy_above_that_mixture_meV_per_atom": 70}, "measured": ["Measured on Ti0.75Nb0.25 (alloy): Sommerfeld coefficient 8.45 mJ/(K²·mol of atoms) (low-temperature specific heat).", "Measured on Ti0.75Nb0.25 (alloy): Sommerfeld coefficient 8.4 mJ/(K²·mol of atoms) (low-temperature specific heat).", "Measured on Ti75Nb25 (phase not stated): band gap 0 eV (a metal, no gap)."], "structure": {"origin_choice": 2, "cell": {"a": 4.716, "b": 5.626, "c": 5.257}, "sites": [["Ti", "2a", 0.25, 0.25, 0.1435], ["Ti", "4e", 0.25, 0.0013, 0.6385], ["Nb", "2b", 0.25, 0.75, 0.1254]], "relaxed_in": "r²SCAN", "before_relaxation": {"source": "a calculated one from the Open Quantum Materials Database", "space_group": "Pmmn", "origin_choice": 2, "cell": {"a": 4.717, "b": 5.613, "c": 5.243}, "sites": [["Ti", "2a", 0.25, 0.25, 0.1451], ["Ti", "4e", 0.25, 0.0016, 0.6374], ["Nb", "2b", 0.25, 0.75, 0.1254]]}}, "notes_on_the_results": {"notes": ["Another structure of this formula, one from the Materials Project in space group Amm2, lies 1 meV per atom below the crystal, which counts as a tie, and has nearly the same volume.", "No lower state came from starting with parallel or opposed spins."]}, "run_times": {"relaxation_and_ground_state": ["The learned potential PET-MAD, first guess at the structure, which DFT may not use (8 atoms): 13 s on 4 vCPUs (AMD EPYC).", "r²SCAN single point, 16 runs (8 atoms): from 11 s (300 k-points, light settings) to 40 s (300 k-points, spin-polarised, light settings) on 4 vCPUs (AMD EPYC), summing to 7.4 min.", "r²SCAN single point, 3 runs (spin-polarised, light settings): from 12 s (8 atoms, 300 k-points) to 26 s (16 atoms, 168 k-points) on 16 vCPUs (AMD EPYC), summing to 54 s.", "r²SCAN relaxation (8 atoms, 256 k-points, 7 steps): 11 s on 16 vCPUs (AMD EPYC).", "r²SCAN single point with band energies (8 atoms, 300 k-points, bands at 270 k-points): 6 s on 16 vCPUs (AMD EPYC).", "Together these used 50 vCPU-minutes."]}}